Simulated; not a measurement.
{"formula": "BaCr(AsO4)2", "space_group": "C2/m", "property": "refractive index and optical absorption", "method": {"name": "r²SCAN+U by independent particles, moved to HSE06's gap, without excitons, local fields, phonons or spin–orbit coupling", "program": "dft", "known_error": "We have no test on magnets, and in our tests on 54 other crystals with direct gaps over 1.2 eV, it missed the refractive index measured below the gap by 3% on average."}, "notes": ["The onsets share the error of HSE06's gap. In our tests on 44 magnetic insulators of 3d metals, HSE06 missed the measured gap, mostly an edge of absorption, by 0.7 eV on average, and was usually too wide.", "The remaining notes are on the crystal's structure and ground state.", "r²SCAN+U can choose the wrong magnetic order, or give one to a crystal that really has none."], "caution": "Some of these results are doubtful; see the notes after them.", "structure": {"cell": {"a": 8.072, "b": 5.394, "c": 7.823, "beta": 95.4}, "sites": [["Ba", "2a", 0, 0, 0], ["Cr", "2c", 0, 0, 0.5], ["As", "4i", 0.3756, 0, 0.6987], ["O", "4i", 0.229, 0, 0.5268], ["O", "4i", 0.3147, 0, 0.8955], ["O", "8j", 0.0041, 0.2442, 0.3183]], "relaxed_in": "r²SCAN+U (U = 1 eV on Cr)", "starting_structure": "a calculated one, made by putting other elements into a structure from the Materials Project or the Crystallography Open Database and relaxing it with the learned potential PET-OMat"}, "values": {"refractive_index_at_long_wavelengths": 1.93, "electronic_permittivity": 3.73, "refractive_index_at_589_nm": 2.04, "refractive_index_at_589_nm_by_polarisation": {"at 13° from c": 1.92, "at 14° from b": 1.94, "nearly perpendicular to the bc plane": 2.23}, "birefringence_at_long_wavelengths": 0.179, "birefringence_at_589_nm": 0.314, "abbe_number": null, "onset_of_direct_absorption_at_1_per_μm_eV": 2.75, "onset_above_band_gap_eV": 0.36, "onset_of_direct_absorption_at_10_per_μm_eV": 2.97, "direct_absorption_at_589_nm_per_μm": 0, "efficiency_of_an_ideal_solar_cell_0.5_μm_thick_by_direct_absorption_percent": 10.1}, "ground_state": {"method": "r²SCAN+U", "program": "dft", "energy_above_hull_meV_per_atom": 28, "magnetic_order": "antiferromagnetic"}, "notes_on_the_results": {"notes": ["Every transition is moved up by 1.65 eV, which makes the least direct gap 2.42 eV, as in HSE06. The band gap in HSE06 is 2.39 eV, and without phonons nothing is absorbed between the two.", "The transition across r²SCAN+U's least direct gap is forbidden or nearly so: its Kane energy 2|p|²/m is under 0.01 eV. No transition at that point up to 3.0 eV higher has a mean Kane energy of 1 eV.", "Direct absorption that is under 1 per μm, but can still matter in a thick piece, begins at the least direct gap of 2.42 eV.", "Some polarisation reaches 1 per μm at 2.43 eV, and at 3.08 eV all of them do, a spread of 0.65 eV. The first polarisation lies at 26° from a and the last nearly perpendicular to the ab plane, 80° apart. In between, the strongest absorption falls back to 1.1 per μm, at 2.70 eV.", "Up to 9 eV, the mean ε₂, smoothed, has peaks of 2.2 at 3.2 eV, 2.5 at 6.3 eV, 2.9 at 7.3 eV and 2.8 at 7.9 eV.", "The mean index rises by 0.1252 from 656 to 486 nm, for an Abbe number of 8.3, which doesn't count, since the crystal absorbs at or near those wavelengths.", "Sunlight (AM1.5G) offers 7.7 mA/cm² above the band gap of 2.39 eV, of which a film 500 nm thick on a mirror, with no reflection at its front, absorbs 5.3. With only the radiative loss of a perfect absorber with that gap, a film's efficiency would be 10.1%. That is as uncertain as the absorption near the edge.", "The shift exceeds the gap that it corrects, so the strength of the absorption near the edge is uncertain. Where that absorption is strong, the index is uncertain too, even at long wavelengths. In a magnet one shift for all transitions is crude, and those within an ion's own shell, which colour many such crystals, are missing.", "The remaining notes are on the crystal's structure and ground state.", "In our tests on oxides of tetravalent or pentavalent Cr, so narrow a gap in r²SCAN with a U was typically a quarter of HSE06's. So it may be several times too narrow, though the only one that we could set against measurement was too wide."]}, "run_times": {"this_property": ["HSE06 single point (24 atoms, 32 k-points, spin-polarised): 67 s on 16 vCPUs (AMD EPYC).", "r²SCAN+U single point with independent-particle optics, 2 runs (24 atoms, 120 k-points, spin-polarised): 59 s (1 k-point for the optics, 51 empty bands) and 35 min (93 empty bands) on 16 vCPUs (AMD EPYC).", "Together these used 9.9 vCPU-hours."]}}